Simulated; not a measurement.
{"formula": "Ni12IrZn3", "space_group": "P4/mmm", "property": "magnetocrystalline anisotropy and orbital moments", "method": {"name": "r²SCAN with spin–orbit coupling, in the projected form, by second variation, summed by tetrahedra, without the spins' canting", "program": "dft", "known_error": "On 20 ferromagnetic metals in our tests, given their measured structures and orders, it had the measured easy direction for 16 and the anisotropy constant within a factor of two for 10, but another order can reverse its sign. r²SCAN has no unique form for spins that can tilt. On 60 random magnets with small cells, in the DFT code but with smearing, older PAW data and coarser k-meshes, the spin–orbit part in its multicollinear form, which we trust less, differed from the projected form's by a median of 21%, and had the other sign for 6."}, "notes": ["The anisotropy field is 2K/M, the magnetic hardness is √(K/μ₀M²), and the bound on the energy product is for a coercivity as large as that field.", "With so heavy an element, second variation can be a third off a self-consistent result.", "The anisotropy is for 0 K, and includes the dipolar energy. We haven't tested the orbital moments against measurements.", "An element's sites are numbered as they come in the structure.", "The remaining notes are on the crystal's structure and ground state.", "The magnetic orders were compared without spin–orbit coupling, which is strong on Ir, and can change which is lowest.", "r²SCAN can give a metal moments that are too large, or that the real one lacks, and can choose the wrong order."], "values": {"anisotropy_constant_MJ_per_m3": 3.99, "anisotropy_energy_meV_per_magnetic_atom": 0.34, "easy_axis": "c", "direction_is_clear_of_the_k_point_error": true, "anisotropy_field_T": 22, "magnetic_hardness_parameter": 4.97, "bound_on_the_energy_product_kJ_per_m3": 40, "spin_magnetisation_T": 0.45, "orbital_moments_μB": {"spins along c": {"Ni1": 0.053, "Ni2": 0.038, "Ni3": 0.033, "Ni4": 0.041, "Ni5": 0.028, "Ir": 0.096}, "spins along a": {"Ni1": 0.053, "Ni2": 0.028, "Ni3": 0.037, "Ni4": 0.036, "Ni5": 0.029, "Ir": 0.131}}}, "structure": {"cell": {"a": 3.563, "c": 14.061}, "sites": [["Ni", "1a", 0, 0, 0], ["Ni", "1b", 0, 0, 0.5], ["Ni", "2g", 0, 0, 0.2514], ["Ni", "4i", 0, 0.5, 0.1272], ["Ni", "4i", 0, 0.5, 0.376], ["Ir", "1c", 0.5, 0.5, 0], ["Zn", "1d", 0.5, 0.5, 0.5], ["Zn", "2h", 0.5, 0.5, 0.2537]], "relaxed_in": "r²SCAN", "starting_structure": "a calculated one from the Alexandria database"}, "ground_state": {"method": "r²SCAN", "program": "dft", "energy_above_hull_meV_per_atom": 15, "magnetic_order": "ferromagnetic"}, "notes_on_the_results": {"notes": ["Spin–orbit coupling is added to the collinear state by second variation. In r²SCAN the spin moments within atomic spheres are Ni1 0.74, Ni2 0.49, Ni3 0.55, Ni4 0.68, Ni5 0.47, Ir 0.75, Zn2 −0.03 μB. The magnetic atoms are taken to be those of Ni1, Ni2, Ni3, Ni4, Ni5 and Ir.", "The easy axis is c. Spins at right angles to it, along a, cost 0.342 meV per magnetic atom more, so K = 3.99 MJ/m³, to within about 0.10 from the k-points and how they are summed.", "In meV per magnetic atom, the energy along a less that along c is made of +0.340 from spin–orbit coupling in second variation with smearing, +0.002 from removing the smearing and −0.001 from the dipolar fields between the atoms (without a sample's shape). Half the change in each element's spin–orbit energy is Ni −0.049, Ir +0.379, Zn −0.001. That splits what two elements cause together equally between them, and would add up to the first part if second order were exact.", "Orbital moments are means over a site's atoms, projected on orthogonalised (Löwdin) atomic orbitals, in second variation, and positive where parallel to the atom's spin.", "The dipolar part is summed over the spin density of the run without spin–orbit coupling. It leaves out each atom's field on itself, taking an atom to be all the points that lie nearest to it.", "In its projected form, r²SCAN sees the spin density only along the direction that is being tested, so a tilt of the spins away from that direction has no exchange field. Symmetry lets the spins cant when they lie along some of these directions. The projected form leaves out the energy of that canting, which can exceed the whole anisotropy, and reverse its sign.", "The finest k-mesh has 2,904 points. The directions' energies are summed on it by tetrahedra, which have no smearing but converge more slowly with the k-mesh. The density, the spin and orbital moments and the elements' shares have a Gaussian smearing of 0.1 eV. The PAW data and the cutoff, of 627 eV, are the defaults of the DFT code."]}, "run_times": {"this_property": ["r²SCAN single point (16 atoms, 363 k-points, spin-polarised): 61 s on 8 vCPUs (Intel Xeon).", "NumPy and SciPy, dipolar sum over the spin density: 8 s on 8 vCPUs (Intel Xeon).", "r²SCAN single point with force-theorem magnetic anisotropy, continued from the converged state (16 atoms, 363 k-points, 2,904-point k-mesh for the non-self-consistent bands, spin-polarised): 7.3 min on 8 vCPUs (Intel Xeon).", "Together these used 67 vCPU-minutes."]}}